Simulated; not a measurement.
{"formula": "Zn2SnSiAs4", "space_group": "I-4", "property": "point defect", "of": {"defect": "Al on Sn's site"}, "method": {"name": "r²SCAN supercell at one k-point, searched from several starting structures in PBEsol, corrected for its size, and set against HSE06's band edges", "program": "VASP 6.6.1, with our DFT code for the band edges and the permittivity, and pydefect 0.10.1 for the correction", "known_error": "Twenty-four acceptors' levels were 0.26 eV from measured ones on average, and mostly too deep; formation energies were 0.5 eV off for Schottky and Frenkel pairs, nearly all in halides, and a like calculation of neutral oxygen vacancies was 0.8 eV off."}, "notes": ["Charges from +1 to −1 were calculated, in a supercell of 48 atoms whose images lie 10.7 Å apart. There, at one mean-value k-point, away from Γ, VASP relaxed nine defect structures with PBEsol, and then, with r²SCAN, the best at each charge that the defect held. A relaxation stops, often at its first step in the second functional, once it is predicted to gain under 4 meV more in the first or 8 meV in the second, and that gain is counted. One that runs out of steps may have up to 50 meV left. The size correction (after Kumagai and Oba) uses a static permittivity of 14.0 to 14.2 by axis.", "Only the nearest neighbours are listed, so longer bonds may be left out."], "caution": "Some of these results are doubtful; see the notes after them.", "structure": {"cell": {"a": 5.733, "c": 11.356}, "sites": [["Zn", "2a", 0, 0, 0], ["Zn", "2c", 0, 0.5, 0.25], ["Sn", "2b", 0, 0, 0.5], ["Si", "2d", 0, 0.5, 0.75], ["As", "8g", 0.2297, 0.2454, 0.8672]], "relaxed_in": "r²SCAN", "starting_structure": "a calculated one from the Open Quantum Materials Database"}, "values": {"host_band_gap_eV": 1.36, "stable_charges": [0, -1], "transition_levels": [{"charges": "0/-1", "above_valence_band_eV": 0.02, "below_conduction_band_eV": 1.34, "kind": "shallow acceptor"}], "formation_energy_with_fermi_level_at_valence_band_top_eV": {"0": 0.49, "-1": 0.52}, "formation_energy_with_fermi_level_in_mid_gap_eV": -0.16, "growth_for_these_energies": {"favours_the_defect": "most", "chemical_potentials_from_elements_at_0_K_eV": {"Al": -1.02, "Sn": -0.37}, "in_equilibrium_with": ["the phases into which the crystal would decompose, in its place", "solid ZnSnAs₂ from the Materials Project", "solid AlAs from the Materials Project", "solid Zn₃As₂ from the Materials Project", "solid ZnAs₂ from the Materials Project"]}}, "ground_state": {"method": "r²SCAN", "program": "our DFT code", "energy_above_hull_meV_per_atom": 7, "magnetic_order": "none"}, "notes_on_the_results": {"notes": ["Aligned by the mean electrostatic potential, HSE06's valence-band top lies 0.20 eV below r²SCAN's, and its conduction-band bottom 0.19 eV above r²SCAN's, whose gap is 0.97 eV with the supercell's settings. These values leave out spin–orbit coupling, which narrows the ground state's gap by 0.10 eV. Unless it is said below, a deep level stays put while those edges move, so its depth changes by that edge's shift.", "The level (0/−1) is shallow: no deeper state of its hole was found by a search that began in PBEsol, and a hydrogen-like model with a calculated band mass of 0.36 free-electron masses binds it by roughly 0.024 eV.", "At a charge of −1, it has 4 As at 2.46 Å, where Sn had 4 As at 2.61 Å.", "These energies put the crystal 7 meV per atom above its competing phases of other formulas, which is within the functional's error, so it is taken as level with them, which narrows the chemical potentials' range or fixes them.", "With the Fermi level at the valence-band top, the formation energy is 1.31 eV at a charge of +1. By these runs that charge is never stable, and in a larger cell the defect may not keep it.", "With the Fermi level less than 0.85 eV below the conduction-band bottom its energy is below zero, so it would form until it had pushed the Fermi level back.", "The remaining notes are on the crystal's structure and ground state.", "At its size, the gap in r²SCAN is typically 20 to 40% too narrow, by our tests, and can be under half the real one."]}, "run_times": {"this_property": ["Our DFT code, r²SCAN single point (8 atoms, 4×4×4 k-mesh): 9 s on 4 vCPUs (AMD EPYC).", "Our DFT code, HSE06 single point with band energies (8 atoms, 75 k-points, bands at 3 k-points): 60 s on 16 vCPUs (AMD EPYC).", "Our DFT code, r²SCAN single point with band energies (8 atoms, 5×5×5 k-mesh, bands at 4 k-points): 12 s on 4 vCPUs (AMD EPYC).", "Our DFT code, r²SCAN DFPT Γ-point phonons, permittivity and Born charges with their ground state (8 atoms, 128 k-points, further k-points of its own for the field's response): 63 s on 16 vCPUs (AMD EPYC).", "pydefect, finite-size charge corrections, 8 runs: 2 s each on 4 vCPUs (AMD EPYC), summing to 16 s.", "Its runs, timed or not, include those on the perfect crystal, and any on an element, but not those behind its hull of competing phases."]}}